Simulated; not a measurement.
{"formula": "CaMn2HfO6", "space_group": "R3", "property": "refractive index and optical absorption", "method": {"name": "r²SCAN+U by independent particles, moved to HSE06's gap, without excitons, local fields, phonons or spin–orbit coupling", "program": "dft", "known_error": "We have no test on magnets, and in our tests on 54 other crystals with direct gaps over 1.2 eV, it missed the refractive index measured below the gap by 3% on average."}, "notes": ["In a magnet one shift for all transitions is crude, and those within an ion's own shell, which colour many such crystals, are missing.", "The onsets share the error of HSE06's gap. In our tests on 44 magnetic insulators of 3d metals, HSE06 missed the measured gap, mostly an edge of absorption, by 0.7 eV on average, and was usually too wide.", "Coordinates of k are in the reciprocal axes of the conventional cell.", "The remaining notes are on the crystal's structure and ground state.", "In our tests on oxides, the gap in r²SCAN with a U missed measured ones by 0.5 eV on average, and was about as often too wide as too narrow.", "r²SCAN+U can choose the wrong magnetic order, or give one to a crystal that really has none."], "values": {"refractive_index_at_long_wavelengths": 2.51, "electronic_permittivity": 6.32, "refractive_index_at_589_nm": 3.02, "refractive_index_at_589_nm_by_polarisation": {"across c": 2.95, "along c": 3.29}, "birefringence_at_long_wavelengths": 0.063, "birefringence_at_589_nm": 0.34, "abbe_number": null, "onset_of_direct_absorption_at_1_per_μm_eV": 1.89, "onset_above_band_gap_eV": 0.35, "onset_of_direct_absorption_at_10_per_μm_eV": 1.91, "direct_absorption_at_589_nm_per_μm": 25, "efficiency_of_an_ideal_solar_cell_0.5_μm_thick_by_direct_absorption_percent": 19.5}, "structure": {"cell": {"a": 5.295, "c": 14.338}, "sites": [["Ca", "3a", 0, 0, 0], ["Mn", "3a", 0, 0, 0.2149], ["Mn", "3a", 0, 0, 0.7269], ["Hf", "3a", 0, 0, 0.5172], ["O", "9b", 0.0412, 0.3639, 0.7969], ["O", "9b", 0.0815, 0.7421, 0.2845]], "relaxed_in": "r²SCAN+U (U = 1.7 eV on Mn)", "starting_structure": "a calculated one from the Alexandria database"}, "ground_state": {"method": "r²SCAN+U", "program": "dft", "energy_above_hull_meV_per_atom": 72, "magnetic_order": "ferromagnetic"}, "notes_on_the_results": {"notes": ["Every transition is moved up by 0.81 eV, which makes the least direct gap 1.89 eV, as in HSE06. The band gap in HSE06 is 1.54 eV, and without phonons nothing is absorbed between the two.", "The transition across r²SCAN+U's least direct gap, at a point near k = (0.53, −0.09, 0.37), is weak: its Kane energy 2|p|²/m is 0.56 eV, as a mean over polarisations (0.69 across c and 0.30 along c). No transition at that point up to 3.0 eV higher has a mean Kane energy of 1 eV. But absorption is strong just above that gap, so the transition across the least direct gap doesn't describe the edge.", "Up to 9 eV, the mean ε₂, smoothed by 0.1 eV, has peaks of 8.4 at 2.4 eV, 2.2 at 4.1 eV and 3.6 at 6.2 eV.", "Light of 589 nm lies above the direct gap, so the index there is the real part of a complex one, which we haven't tested and which can change fast with the wavelength. The mean index doesn't rise from 656 nm to 486, where it is 3.94 and 2.25, so it has no Abbe number.", "Sunlight (AM1.5G) offers 27.6 mA/cm² above the band gap of 1.54 eV, of which a film 500 nm thick on a mirror, with no reflection at its front, absorbs 17.2 by direct transitions. With only the radiative loss of a perfect absorber with that gap, a film's efficiency would be 19.5%. With so indirect a gap a real film also absorbs with a phonon's help, as silicon does, and could be far more efficient."]}, "run_times": {"this_property": ["HSE06 single point with band energies (10 atoms, 4×4×4 k-mesh, bands at 2 k-points, spin-polarised): 41 s on 16 vCPUs (AMD EPYC).", "r²SCAN+U single point with independent-particle optics, 2 runs (10 atoms, 400 k-points, spin-polarised): 28 s (1 k-point for the optics, 34 empty bands) and 2.8 min (48 empty bands, k·p interpolation between the k-points) on 16 vCPUs (AMD EPYC).", "Together these used 63 vCPU-minutes."]}}